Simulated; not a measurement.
{"molecule": "PdCl2(tmeda)", "what": "How dichloro(tetramethylethylenediamine)palladium ionises, takes up an electron and breaks into ions, in the gas", "formula": "C6H16Cl2N2Pd", "ligands": {"tmeda": "tetramethylethylenediamine"}, "about": "Each species is calculated as one molecule in vacuum, in its lowest form found. Molecules are chosen to fill series, and some have never been made.", "series": ["The ions of MCl2(tmeda), in the gas", "The ions of PdCl2L (L neutral), in the gas", "Ions by the loss of Cl from MCl2(tmeda), in the gas", "Ions by the loss of Cl from PdCl2L (L neutral), in the gas", "Ions by the loss of tmeda from MCl2(tmeda), in the gas", "Ions by the loss of L from PdCl2L (L neutral), in the gas"], "method": {"program": "PySCF 2.15.1, with density fitting. Our own code converges most of its orbitals, by direct minimisation, moves the atoms, and does some of its sums in a faster order.", "structures": "Relaxed in ωB97X-D3(BJ) and def2-TZVP (def2-SVP on C and H past 12 atoms), with core potentials beyond Kr, and with diffuse s and p functions for an anion. Differences of its forces gave the harmonic vibrations. Hirshfeld's charges and spins rest on spherical, spin-restricted Hartree–Fock atoms in their ground configurations, with fractional fillings.", "search": "A neutral's shapes, conformers and spins were searched with the learned potential OrbMol-v2, and then with DFT. Each ion was relaxed in its likely spins, first in def2-SVP, from the neutral's structure, from forms that the potential proposed and, with up to 8 atoms, from stretched and bent ones. It's the lowest form that any start reached, even if its bonds changed. Other isomers weren't searched for, and may lie lower. For PdCl(tmeda)⁻ and tmeda⁺, a low form with other bonds that the search had passed over was then tried in ωB97M-V. Whatever its spin, such a further form is given only if, with the shared terms, it's over 0.05 eV below the first in ωB97M-V, and below it in another functional too.", "energies": "Differences of single points on those structures, with all electrons and scalar relativity (X2C), in x2c-TZVPPall with diffuse s, p and d functions (on H, x2c-TZVPall with a diffuse s). Each electronic state is the lowest found in ωB97X-D3(BJ), and the other methods start from it. Open shells are unrestricted, and so is a singlet where that was found to lower it. The main method is ωB97M-V, whose VV10 term is added after convergence, and B2GP-PLYP is a double hybrid. Each species has the spin that is lowest in ωB97M-V, unless all three other functionals put another lower. PBE0, and r²SCAN more so, tend to spread a hole or an extra electron too widely, which makes such ions too stable. An anion counts only if it holds its electron, in ωB97M-V and at its own structure, since the energy of one that doesn't depends on the basis.", "shared_terms": "Every method's value includes the same spin–orbit shift, from two-component X2C with Boettger's screening, in a split-valence basis, with 30% exact and 70% non-collinear Slater exchange, whose spin part is scaled where a transition metal's spin would otherwise change. In tests that scaling itself lowered a state by up to 0.14 eV (2% of an ionisation energy), and which states had it isn't recorded. The shift can also miss much of a degenerate level's lowering, which matters most in small radicals of heavy metals. Adiabatic values and thresholds are for 0 K, with the same unscaled zero-point energies. Vertical ones have none. An affinity is positive where the anion lies below the neutral.", "neutrals_whose_search_was_refined_in_PBE0-D3(BJ)_in_dft": ["PdCl2(tmeda)", "PdCl(tmeda)", "PdCl2", "tmeda"]}, "checks_against_measurements": ["On 24 measured vertical ionisation energies of transition metals' compounds (d⁰ and d¹⁰ halides and oxides, metallocenes and two carbonyls), ωB97M-V is off by a mean of 0.22 eV (2.3%), which passes the limit of 5% that was set beforehand, as do its trends. It had no case like this one, so this counts as unchecked.", "On 23 measured adiabatic ionisation energies of transition metals' compounds (small oxides, carbonyls, Cp compounds and three monofluorides), ωB97M-V is off by a mean of 0.22 eV (2.9%), which passes the limit of 5% that was set beforehand, as do its trends. It had no case like this one, so this counts as unchecked.", "On 36 measured adiabatic electron affinities of transition metals' compounds (mostly oxides and carbonyls, with only two halides), ωB97M-V is off by a mean of 0.20 eV (9.8%), which passes the limit of 12% that was set beforehand, as do its trends. It had no case like this one, so this counts as unchecked.", "On 14 measured vertical detachment energies (two thirds of them of metal halides' closed-shell anions), ωB97M-V is off by a mean of 0.13 eV (2.7%), but that is too few to judge. It gave no value for 1 more. Its mean signed error is -2.0%, and its largest is 0.22 eV. Its differences between related molecules are 17% off, and 5 of the 5 that are clearly not zero have the right sign. The other methods' mean errors are PBE0-D3(BJ) 11.1% on 14, r²SCAN-D4 15.0% on 14, B2GP-PLYP-D3(BJ) 5.4% on 14, CCSD(T) 1.2% on 14.", "On 16 measured thresholds of dissociative ionisation (of halomethanes, three hydrides and three carbonyls), ωB97M-V is off by a mean of 0.25 eV (2.1%), which passes the limit of 3% that was set beforehand, as do its trends. It had no case like this one, so this counts as unchecked.", "Vertical affinities and the other thresholds have no check of their own."], "check_of_the_search": "120 of these molecules, of up to 25 atoms, were drawn at random and calculated again from other starts, with twice the search. Of 63 main-group ones, 59 kept their ionisation energies and adiabatic affinity within 0.05 eV (about 0.5% of an ionisation energy), and in 1 a value changed by over 0.2 eV or only one search found the ion. Of 57 with a transition metal, 54 kept their ionisation energies and adiabatic affinity within 0.05 eV (about 0.5% of an ionisation energy), and in none a value changed by over 0.2 eV or only one search found the ion.", "check_in_a_second_code": "Psi4 1.11 repeated ωB97M-V's single points for 56 small molecules drawn at random, from its own first guess and with no search for the electronic state. Of 99 adiabatic ionisation energies and affinities, 88 agree within 0.02 eV (about 0.2% of an ionisation energy, or 1% of an affinity), and 9 differ by over 0.1 eV. In 8 of those Psi4's total energies are the higher, as they would be if it stopped in a higher state. The median difference is 0.3 meV. ", "doubts": ["Some of these results are doubtful; see the notes after them."], "ionisation": {"vertical_ionisation_energy": {"eV": {"ωB97M-V": 8.45, "PBE0-D3(BJ)": 8.07, "r²SCAN-D4": 7.78, "B2GP-PLYP-D3(BJ)": 8.07}, "agreement": "They agree on its sign, and span 0.67 eV (8% of ωB97M-V's).", "of_which_eV": {"spin–orbit": -0.04}}, "adiabatic_ionisation_energy": {"eV": {"ωB97M-V": 8.16, "PBE0-D3(BJ)": 7.94, "r²SCAN-D4": 7.89, "B2GP-PLYP-D3(BJ)": 8.09}, "agreement": "They agree on its sign, and span 0.27 eV (3% of ωB97M-V's).", "of_which_eV": {"zero-point": 0.01, "spin–orbit": 0.0}}, "the_ion's_relaxation_from_the_neutral's_structure_in_ωB97M-V_eV": -0.34, "the_orbital_that_is_emptied_in_ωB97M-V": {"percent_on": {"Cl 3p": 61, "Pd 4d": 37}, "rms_radius_Å": 1.9, "without_that_electron_it_is_a": "doublet"}}, "attachment": {"vertical_electron_affinity": {"eV": {"ωB97M-V": 0.37, "PBE0-D3(BJ)": 0.36, "r²SCAN-D4": 0.41, "B2GP-PLYP-D3(BJ)": 0.31}, "agreement": "They agree on its sign, and span 0.10 eV (27% of ωB97M-V's).", "of_which_eV": {"spin–orbit": -0.01}}, "adiabatic_electron_affinity": {"eV": {"ωB97M-V": 1.44, "PBE0-D3(BJ)": 1.26, "r²SCAN-D4": 1.14, "B2GP-PLYP-D3(BJ)": 1.18}, "agreement": "They agree on its sign, and span 0.30 eV (21% of ωB97M-V's).", "of_which_eV": {"zero-point": 0.12, "spin–orbit": 0.0}}, "anion's_vertical_detachment_energy": {"eV": {"ωB97M-V": 2.37, "PBE0-D3(BJ)": 2.16, "r²SCAN-D4": 1.98, "B2GP-PLYP-D3(BJ)": 2.22}, "agreement": "They agree on its sign, and span 0.39 eV (16% of ωB97M-V's).", "of_which_eV": {"spin–orbit": -0.02}}, "the_ion's_relaxation_from_the_neutral's_structure_in_ωB97M-V_eV": -0.94, "the_extra_electron's_orbital_in_the_relaxed_anion_in_ωB97M-V": {"percent_on": {"Pd 4d": 55, "Cl 3p": 25, "N 2p": 12}, "rms_radius_Å": 2.0, "without_that_electron_it_is_a": "singlet"}}, "breaking": {"a_threshold_is": "The least energy that an electron has to bring, for two parts at rest in their lowest forms. An ion can appear later than that, since no barrier or rate of breaking is calculated, and attachment happens only at the molecule's resonances, which aren't calculated either. A negative threshold means that the step gives out energy. To break a bond into neutrals or an ion pair, an electron usually has to excite the molecule first, which can take several eV more than the energy given. Only the breaks that are listed were calculated, and another, such as one within a ligand or the loss of H2 or HX, may need less.", "breaks": [{"parts": [{"species": "PdCl(tmeda)", "name": "chloro(tetramethylethylenediamine)palladium", "spins": {"PdCl(tmeda)": "doublet", "PdCl(tmeda)⁺": "singlet", "PdCl(tmeda)⁻": "singlet"}, "in_ωB97M-V_eV": {"adiabatic ionisation energy": 6.44, "adiabatic electron affinity, to PdCl(tmeda)⁻ (rearranged)": 0.89}, "notes": ["PdCl(tmeda)⁻ has 1 stretched or broken Pd–N bond (3.73 Å).", "In the search's def2-SVP, the lowest form with the neutral's bonds is a singlet 0.3 eV higher, which may not be a minimum."]}, {"species": "Cl", "name": "chlorine atom", "spins": {"Cl": "doublet", "Cl⁺": "triplet", "Cl⁻": "singlet"}, "in_ωB97M-V_eV": {"adiabatic ionisation energy": 12.99, "adiabatic electron affinity": 3.59}}], "thresholds": [{"bond dissociation energy at 0 K": "PdCl2(tmeda) → PdCl(tmeda) + Cl", "eV": {"ωB97M-V": 3.27, "PBE0-D3(BJ)": 3.34, "r²SCAN-D4": 3.56, "B2GP-PLYP-D3(BJ)": 3.38}, "agreement": "They agree on its sign, and span 0.29 eV (9% of ωB97M-V's).", "of_which_eV": {"zero-point": -0.1, "spin–orbit": -0.04}}, {"dissociative ionisation": "e⁻ + PdCl2(tmeda) → PdCl(tmeda)⁺ + Cl + 2 e⁻", "eV": {"ωB97M-V": 9.72, "PBE0-D3(BJ)": 9.62, "r²SCAN-D4": 9.71, "B2GP-PLYP-D3(BJ)": 9.64}, "agreement": "They agree on its sign, and span 0.10 eV (1% of ωB97M-V's).", "of_which_eV": {"zero-point": -0.04, "spin–orbit": -0.04}, "dissociation_energy_of_PdCl2(tmeda)⁺_into_these_in_ωB97M-V_eV": 1.56}, {"dissociative ionisation": "e⁻ + PdCl2(tmeda) → PdCl(tmeda) + Cl⁺ + 2 e⁻", "eV": {"ωB97M-V": 16.26, "PBE0-D3(BJ)": 16.31, "r²SCAN-D4": 16.58, "B2GP-PLYP-D3(BJ)": 16.27}, "agreement": "They agree on its sign, and span 0.32 eV (2% of ωB97M-V's).", "of_which_eV": {"zero-point": -0.1, "spin–orbit": -0.01}, "dissociation_energy_of_PdCl2(tmeda)⁺_into_these_in_ωB97M-V_eV": 8.1}, {"dissociative attachment": "e⁻ + PdCl2(tmeda) → PdCl(tmeda)⁻ (rearranged) + Cl", "eV": {"ωB97M-V": 2.39, "PBE0-D3(BJ)": 2.45, "r²SCAN-D4": 2.59, "B2GP-PLYP-D3(BJ)": 2.29}, "agreement": "They agree on its sign, and span 0.30 eV (13% of ωB97M-V's).", "of_which_eV": {"zero-point": -0.19, "spin–orbit": -0.03}, "dissociation_energy_of_PdCl2(tmeda)⁻_into_these_in_ωB97M-V_eV": 3.83}, {"dissociative attachment": "e⁻ + PdCl2(tmeda) → PdCl(tmeda) + Cl⁻", "eV": {"ωB97M-V": -0.31, "PBE0-D3(BJ)": -0.18, "r²SCAN-D4": -0.02, "B2GP-PLYP-D3(BJ)": -0.13}, "agreement": "They leave its sign open, as one is within 0.05 eV of zero, and span 0.29 eV (94% of ωB97M-V's).", "of_which_eV": {"zero-point": -0.1, "spin–orbit": 0.0}, "dissociation_energy_of_PdCl2(tmeda)⁻_into_these_in_ωB97M-V_eV": 1.13}, {"ion pair": "e⁻ + PdCl2(tmeda) → PdCl(tmeda)⁺ + Cl⁻ + e⁻", "eV": {"ωB97M-V": 6.13, "PBE0-D3(BJ)": 6.1, "r²SCAN-D4": 6.14, "B2GP-PLYP-D3(BJ)": 6.13}, "agreement": "They agree on its sign, and span 0.04 eV (1% of ωB97M-V's).", "of_which_eV": {"zero-point": -0.04, "spin–orbit": 0.0}}]}, {"parts": [{"species": "PdCl2", "name": "palladium dichloride", "spins": {"PdCl2": "triplet", "PdCl2⁺": "quartet", "PdCl2⁻": "doublet"}, "in_ωB97M-V_eV": {"adiabatic ionisation energy": 10.61, "adiabatic electron affinity": 4.23}}, {"species": "tmeda", "name": "tetramethylethylenediamine", "spins": {"tmeda": "singlet", "tmeda⁺": "doublet"}, "in_ωB97M-V_eV": {"adiabatic ionisation energy": 7.19}, "notes": ["No form of tmeda⁻ was found that holds its electron and lies less than 1 eV above tmeda, in ωB97X-D3(BJ) and without zero-point energy."]}], "thresholds": [{"bond dissociation energy at 0 K": "PdCl2(tmeda) → PdCl2 + tmeda", "eV": {"ωB97M-V": 3.2, "PBE0-D3(BJ)": 3.05, "r²SCAN-D4": 3.14, "B2GP-PLYP-D3(BJ)": 3.59}, "agreement": "They agree on its sign, and span 0.54 eV (17% of ωB97M-V's).", "of_which_eV": {"zero-point": -0.17, "spin–orbit": -0.11}}, {"dissociative ionisation": "e⁻ + PdCl2(tmeda) → PdCl2⁺ + tmeda + 2 e⁻", "eV": {"ωB97M-V": 13.81, "PBE0-D3(BJ)": 13.4, "r²SCAN-D4": 13.17, "B2GP-PLYP-D3(BJ)": 14.21}, "agreement": "They agree on its sign, and span 1.04 eV (8% of ωB97M-V's).", "of_which_eV": {"zero-point": -0.17, "spin–orbit": -0.01}, "dissociation_energy_of_PdCl2(tmeda)⁺_into_these_in_ωB97M-V_eV": 5.65}, {"dissociative ionisation": "e⁻ + PdCl2(tmeda) → PdCl2 + tmeda⁺ + 2 e⁻", "eV": {"ωB97M-V": 10.38, "PBE0-D3(BJ)": 9.84, "r²SCAN-D4": 9.74, "B2GP-PLYP-D3(BJ)": 10.55}, "agreement": "They agree on its sign, and span 0.81 eV (8% of ωB97M-V's).", "of_which_eV": {"zero-point": -0.2, "spin–orbit": -0.11}, "dissociation_energy_of_PdCl2(tmeda)⁺_into_these_in_ωB97M-V_eV": 2.22}, {"dissociative attachment": "e⁻ + PdCl2(tmeda) → PdCl2⁻ + tmeda", "eV": {"ωB97M-V": -1.04, "PBE0-D3(BJ)": -0.86, "r²SCAN-D4": -0.54, "B2GP-PLYP-D3(BJ)": -0.6}, "agreement": "They agree on its sign, and span 0.50 eV (48% of ωB97M-V's).", "of_which_eV": {"zero-point": -0.17, "spin–orbit": -0.09}, "dissociation_energy_of_PdCl2(tmeda)⁻_into_these_in_ωB97M-V_eV": 0.4}, {"ion pair": "e⁻ + PdCl2(tmeda) → PdCl2⁻ + tmeda⁺ + e⁻", "eV": {"ωB97M-V": 6.15, "PBE0-D3(BJ)": 5.93, "r²SCAN-D4": 6.06, "B2GP-PLYP-D3(BJ)": 6.36}, "agreement": "They agree on its sign, and span 0.43 eV (7% of ωB97M-V's).", "of_which_eV": {"zero-point": -0.2, "spin–orbit": -0.09}}]}], "notes": ["In ωB97M-V the lowest dissociative ionisation here is e⁻ + PdCl2(tmeda) → PdCl(tmeda)⁺ + Cl + 2 e⁻, at 9.72 eV. It's the lowest in the other methods too.", "In ωB97M-V the lowest dissociative attachment here is e⁻ + PdCl2(tmeda) → PdCl2⁻ + tmeda, at -1.04 eV. It's the lowest in the other methods too."]}, "structures": [{"species": "PdCl2(tmeda)", "spin": "singlet", "in_ωB97X-D3(BJ)": {"parts": [{"part": "Pd", "count": 1, "Hirshfeld_charge_e": 0.58}, {"part": "Cl", "count": 2, "distances_Å": {"Pd–Cl": 2.269}, "Hirshfeld_charge_e": -0.43}, {"part": "tmeda", "count": 1, "distances_Å": {"Pd–N": [2.106, 2.106]}, "Hirshfeld_charge_e": 0.27}], "angles_degrees": {"Cl–Pd–Cl": [92], "Cl–Pd–N": [91, 176], "N–Pd–N": [86]}, "zero_point_energy_eV": 6.331, "atoms_Å": "Pd 0.000 0.000 0.000; Cl 1.650 0.746 1.367; Cl -1.250 1.859 0.363; C 2.207 -1.513 -1.190; N 1.034 -1.803 -0.341; C 1.490 -2.452 0.906; C 0.064 -2.686 -1.028; C -0.764 -1.897 -2.021; N -1.426 -0.752 -1.355; C -1.833 0.238 -2.374; C -2.617 -1.177 -0.592; H 2.760 -2.444 -1.414; H 2.852 -0.808 -0.652; H 1.889 -1.043 -2.129; H 2.198 -1.787 1.411; H 0.629 -2.607 1.569; H 1.964 -3.423 0.675; H -0.586 -3.124 -0.258; H 0.587 -3.520 -1.531; H -1.513 -2.548 -2.509; H -0.119 -1.491 -2.812; H -0.941 0.608 -2.897; H -2.312 1.085 -1.870; H -2.526 -0.227 -3.098; H -2.338 -1.924 0.161; H -3.377 -1.604 -1.271; H -3.021 -0.298 -0.074"}}, {"species": "PdCl2(tmeda)⁺", "spin": "doublet", "⟨S²⟩_in_ωB97M-V": 0.75, "spins_relaxed": ["doublet", "quartet"], "starts_relaxed": {"by the learned potential": 26, "by DFT": 3}, "in_ωB97X-D3(BJ)": {"parts": [{"part": "Pd", "count": 1, "Hirshfeld_charge_e": 0.63, "Hirshfeld_spin": 0.0}, {"part": "Cl", "count": 2, "distances_Å": {"Pd–Cl": 2.301}, "Hirshfeld_charge_e": -0.12, "Hirshfeld_spin": 0.49}, {"part": "tmeda", "count": 1, "distances_Å": {"Pd–N": [2.049, 2.049]}, "Hirshfeld_charge_e": 0.6, "Hirshfeld_spin": 0.03}], "angles_degrees": {"Cl–Pd–Cl": [67], "Cl–Pd–N": [103, 170], "N–Pd–N": [86]}, "zero_point_energy_eV": 6.337, "atoms_Å": "Pd 0.000 0.000 0.000; Cl 0.754 1.813 1.199; Cl -1.629 1.584 0.363; C 2.585 -0.599 -1.136; N 1.656 -1.198 -0.144; C 2.349 -1.324 1.162; C 1.168 -2.533 -0.592; C 0.071 -2.350 -1.619; N -0.981 -1.449 -1.066; C -1.777 -0.861 -2.173; C -1.887 -2.178 -0.142; H 3.483 -1.231 -1.236; H 2.877 0.401 -0.794; H 2.093 -0.507 -2.112; H 2.729 -0.342 1.468; H 1.643 -1.686 1.921; H 3.190 -2.031 1.072; H 0.788 -3.061 0.293; H 2.003 -3.127 -1.000; H -0.372 -3.317 -1.909; H 0.465 -1.881 -2.529; H -1.125 -0.254 -2.814; H -2.563 -0.222 -1.754; H -2.237 -1.666 -2.769; H -1.314 -2.628 0.678; H -2.424 -2.968 -0.691; H -2.610 -1.470 0.282"}}, {"species": "PdCl2(tmeda)⁻", "spin": "doublet", "⟨S²⟩_in_ωB97M-V": 0.75, "starts_relaxed": {"by the learned potential": 22, "by DFT": 3}, "in_ωB97X-D3(BJ)": {"parts": [{"part": "Pd", "count": 1, "Hirshfeld_charge_e": 0.45, "Hirshfeld_spin": 0.77}, {"part": "Cl", "count": 2, "distances_Å": {"Pd–Cl": 2.483}, "Hirshfeld_charge_e": -0.62, "Hirshfeld_spin": 0.06}, {"part": "tmeda", "count": 1, "distances_Å": {"Pd–N": [2.342, 2.346]}, "Hirshfeld_charge_e": -0.22, "Hirshfeld_spin": 0.11}], "angles_degrees": {"Cl–Pd–Cl": [107], "Cl–Pd–N": [88, 163], "N–Pd–N": [78]}, "zero_point_energy_eV": 6.212, "atoms_Å": "Pd 0.000 0.000 0.000; Cl 2.068 0.669 1.201; Cl -1.703 1.752 0.424; C 2.194 -1.749 -1.307; N 1.038 -2.047 -0.466; C 1.470 -2.654 0.790; C 0.037 -2.866 -1.145; C -0.780 -2.070 -2.157; N -1.489 -0.949 -1.544; C -1.856 0.062 -2.531; C -2.666 -1.366 -0.788; H 2.755 -2.675 -1.567; H 2.843 -1.051 -0.759; H 1.876 -1.252 -2.233; H 2.143 -1.951 1.300; H 0.597 -2.816 1.437; H 1.984 -3.626 0.617; H -0.634 -3.277 -0.377; H 0.507 -3.734 -1.658; H -1.484 -2.756 -2.678; H -0.110 -1.660 -2.926; H -0.952 0.412 -3.051; H -2.293 0.920 -2.001; H -2.576 -0.339 -3.279; H -2.386 -2.094 -0.015; H -3.434 -1.822 -1.453; H -3.077 -0.482 -0.280"}}], "notes_on_the_results": {"doubts": ["ωB97M-V lies 0.38 eV outside the other functionals' range for the vertical ionisation energy, so the main value is unsure. In smaller compounds of transition metals where it did so, CCSD(T) usually lay towards the others."]}, "run_times": ["ωB97X-D3(BJ) relaxations of a neutral species, with its vibrations, and its single points in four functionals and with spin–orbit coupling, and its ions at that structure, its Hartree–Fock orbitals and its dipole in small fields, in PySCF, 2 runs (26 to 27 atoms): 1,991 to 2,810 s each on 16 vCPUs (AMD EPYC, Intel Xeon).", "search over the ions' shapes, conformers and spins, with the learned potential OrbMol-v2, 4 runs (3 to 27 atoms): 22 to 220 s each on 4 vCPUs (AMD EPYC).", "ωB97X-D3(BJ) relaxations of a cation, with its vibrations, and its single points in four functionals and with spin–orbit coupling, in PySCF, 2 runs (26 to 27 atoms): 1,525 to 2,844 s each on 16 vCPUs (Intel Xeon).", "ωB97X-D3(BJ) relaxations of an anion, with its vibrations, and its single points in four functionals and with spin–orbit coupling, in PySCF, 2 runs (26 to 27 atoms): 1,983 to 3,739 s each on 16 vCPUs (Intel Xeon).", "ωB97X-D3(BJ) relaxations of an anion, with a single point in ωB97M-V, in PySCF (26 atoms): 336 s on 8 vCPUs (Intel Xeon).", "ωB97X-D3(BJ) relaxations of a neutral species, with its vibrations, and its single points in four functionals and with spin–orbit coupling, and its ions at that structure, its Hartree–Fock orbitals and its dipole in small fields, in PySCF, 2 runs (1 to 3 atoms): 20 to 638 s each on 4 vCPUs (AMD EPYC).", "ωB97X-D3(BJ) relaxations of a cation, with its vibrations, and its single points in four functionals and with spin–orbit coupling, in PySCF, 2 runs (1 to 3 atoms): 14 to 401 s each on 4 vCPUs (AMD EPYC).", "ωB97X-D3(BJ) relaxations of an anion, with its vibrations, and its single points in four functionals and with spin–orbit coupling, in PySCF, 2 runs (1 to 3 atoms): 13 to 400 s each on 4 vCPUs (AMD EPYC).", "ωB97X-D3(BJ) relaxations of a neutral species, with its vibrations, and its single points in four functionals and with spin–orbit coupling, and its ions at that structure, its Hartree–Fock orbitals and its dipole in small fields, in PySCF (24 atoms): 920 s on 8 vCPUs (AMD EPYC).", "ωB97X-D3(BJ) relaxations of a cation, with its vibrations, and its single points in four functionals and with spin–orbit coupling, in PySCF, 2 runs (24 atoms): 531 to 1,461 s each on 8 vCPUs (AMD EPYC).", "ωB97X-D3(BJ) relaxations of an anion, in PySCF (24 atoms): 140 s on 8 vCPUs (AMD EPYC)."]}